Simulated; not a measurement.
{"formula": "Sr2ZnO3", "space_group": "Pnma", "property": "band gap under pressure", "method": {"name": "r²SCAN, from cells of slightly less and more volume with the shape and atoms relaxed, at 0 K", "program": "dft", "known_error": "In our tests of r²SCAN on nine mostly stiff crystals without moments, the gap's dE/d ln V was on average 1.0 eV from the measured one and its dE/dP 7 meV per GPa, though a soft crystal's error per GPa can be many times that."}, "notes": ["The remaining notes are on the crystal's structure and ground state.", "The gap in r²SCAN is typically 20 to 30% too narrow, by our tests."], "values": {"gap_slope_with_pressure_meV_per_GPa": 56.0, "gap_slope_with_log_volume_eV": -5.38, "least_direct_gap_slope_with_log_volume_eV": -5.38, "hydrostatic_bulk_modulus_GPa": 96.1}, "structure": {"cell": {"a": 7.222, "b": 3.485, "c": 13.917}, "sites": [["Sr", "4c", 0.0912, 0.25, 0.2175], ["Sr", "4c", 0.2196, 0.25, 0.9514], ["Zn", "4c", 0.1121, 0.25, 0.6248], ["O", "4c", 0.0197, 0.25, 0.4], ["O", "4c", 0.1655, 0.25, 0.7667], ["O", "4c", 0.363, 0.25, 0.5711]], "relaxed_in": "r²SCAN", "starting_structure": "a guess, made by putting other elements into another crystal's structure, and relaxing or resizing it with learned potentials"}, "ground_state": {"method": "r²SCAN", "program": "dft", "energy_above_hull_meV_per_atom": 6, "band_gap_eV": 3.29, "magnetic_order": "none"}, "notes_on_the_results": {"notes": ["With 2% less and more volume (steps of 0.02 in ln V), and the shape and atoms relaxed, the pressure changes by +2.02 and −1.82 GPa, which is a bulk modulus of 96.1 GPa. Each 1% of volume changes a by 0.28%, b by 0.30% and c by 0.42%.", "The r²SCAN gap changes by +110 meV when squeezed and by −106 meV when stretched, so dE/d ln V is −5.38 eV and dE/dP is 56.0 meV per GPa.", "The gap stays direct, so the least direct gap has nearly the same slope."]}, "run_times": {"this_property": ["r²SCAN relaxation in a fixed cell, 6 runs (24 atoms, 112 k-points): from 13 s (1 step) to 37 s (5 steps) on 16 vCPUs (AMD EPYC), summing to 2.2 min.", "r²SCAN single point with band energies, 3 runs (24 atoms, 30 k-points): from 7 s (bands at 29 k-points) to 12 s (bands at 36 k-points) on 16 vCPUs (AMD EPYC), summing to 29 s.", "Together these used 43 vCPU-minutes."]}}